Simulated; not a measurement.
{"formula": "Pd3Sn", "space_group": "Pm-3m", "property": "surface energy and work function", "of": {"face": "(1 1 1)", "termination": "Pd3Sn, with Pd3Sn at 2.31 Å beneath it as cut"}, "method": {"name": "r²SCAN on a slab", "program": "dft", "known_error": "In our r²SCAN tests, work functions were 0.2 eV too low on average and up to 0.7 (37 faces of 16 crystals), and five elements' mean surface energies within 21% of measurement; compounds' are untested."}, "notes": ["The surface stress is rough: in our test on one face of a metal, it went from 0.8 to 1.9 N/m with the mesh and the thickness.", "The cut breaks 21.6 Pd–Pd (2.83 Å) and 21.6 Pd–Sn (2.83 Å) bonds per nm², for the two new faces together.", "The slab is bare and stoichiometric. A learned potential (PET-OMat) chose its cut and starting positions, from which r²SCAN relaxed it. A reconstruction may have been missed, and no other thickness was tried.", "The values leave out spin–orbit coupling."], "caution": "The crystal's structure or ground state is in some doubt; see the notes after the results.", "structure": {"cell": {"a": 4.002}, "sites": [["Pd", "3c", 0, 0.5, 0.5], ["Sn", "1a", 0, 0, 0]], "relaxed_in": "r²SCAN", "starting_structure": "a measured one from the Crystallography Open Database", "slab": {"atoms": 28, "thickness_A": 16.2, "surface_cell": {"a": 5.66, "b": 5.66, "gamma": 60.0}}}, "values": {"surface_energy_J_per_m2": 1.28, "work_function_eV": 4.68, "tensile_surface_stress_averaged_over_directions_N_per_m": 1.8, "outer_atoms_move_out_from_slab_middle_A": {"Pd": -0.05, "Sn": -0.03}}, "ground_state": {"method": "r²SCAN", "program": "dft", "energy_above_hull_meV_per_atom": 0, "magnetic_order": "none"}, "notes_on_the_results": {"notes": ["The remaining notes are on the crystal's structure and ground state.", "Learned potentials relaxed some other structures of this formula and put them higher, and DFT didn't calculate them, so one may still be lower.", "Spin–orbit coupling takes the ground state's density of states at the Fermi level from 0.21 to 0.16 per eV per atom."]}, "run_times": {"this_property": ["The learned potential PET-OMat, first guess at the structure, which DFT may not use (4 atoms): 16 s on 4 vCPUs (AMD EPYC).", "The learned potential PET-OMat, screening and relaxations of candidate slabs, 3 runs (at most 112 atoms): from 25 s (1 face) to 78 s (8 faces) on 16 vCPUs (AMD EPYC), summing to 2.3 min.", "r²SCAN relaxation in a fixed cell, 5 runs (cell with vacuum): from 55 s (16 atoms, 81 k-points, 4 steps) to 4.4 min (48 atoms, 35 k-points, 4 steps) on 16 vCPUs (AMD EPYC), summing to 12 min.", "r²SCAN single point, 4 runs (cell with vacuum): from 24 s (28 atoms, 100 k-points) to 4.4 min (48 atoms, 70 k-points) on 16 vCPUs, summing to 8.5 min.", "r²SCAN single point, 5 runs: from 28 s (4 atoms, 3,332 k-points) to 2.4 min (16 atoms, 196 k-points, cell with vacuum) on 4 vCPUs, summing to 7.7 min.", "Together these used 6.7 vCPU-hours.", "These runs were for 5 cuts of its faces together."]}}